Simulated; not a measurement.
{"material": "amorphous SiO₂/largely crystalline HfO₂ with an oxide layer of 75% Dy and 25% Ta", "family": "dipole layers between amorphous silica and largely crystalline hafnia", "design": {"dopant": "Dy", "codopant": "Ta", "share": 25}, "added_cations_1e14_per_cm2": {"Dy": 5.44, "Ta": 1.81}, "method": "Learned potentials made this structure. NEP89 quenched the two films, and PET-MAD relaxed them, and then, with every mass set to 25 u, melted the middle of the stack at 5000 K, held it at 3200 K for 4.5 ps, cooled it to 1400 K in 9 ps and then to 100 K, and relaxed it. r²SCAN in our DFT code at 500 eV (PAW, Γ point, dipole correction) then relaxed it for up to 12 steps, towards 0.12 eV/Å. Atoms tagged 0 stayed where the potentials put them, and those tagged 2 moved as one body. The undoped stacks' and crystalline oxides' values were calculated beforehand in our DFT code, with the same PAW files. A threshold shift is the vacuum step of a blank, which is the same stack with a layer of HfO₂, less this stack's. The learned potential is poor for open 4f shells, so it melted Y in place of Dy, and only the DFT relaxation tells the two apart. There Dy is trivalent, with its 4f electrons held in the core, so their levels are left out of the gap.", "check_against_measurements": "This method missed its check: for six elements, differences between mean shifts were 0.32 V off, where 0.25 was allowed and predicting no change gives 0.44. That supports a large change's direction, and not its size. The other quantities are unchecked. Measured with Dy alone, in other stacks: about −0.25 V from a 1 nm cap, of which an unknown share reached the interface (Van Elshocht et al., Journal of Vacuum Science and Technology B 27, 209, 2009).", "limits": "There is no silicon channel, gate metal or fixed charge, and the layer was put at the interface by hand. The potentials have no explicit long-range electrostatics. PET-MAD's energies favour large dipoles more than r²SCAN's do, so it probably exaggerates differences between layers. The slab's free faces can set its gap. The melt's height is fixed by an assumed volume for each oxide, which the added thickness mostly repeats.", "note": "This is one small glass. Its step scatters from glass to glass by 0.6 to 1.2 V, depending on the layer, so only the mean of many is a prediction. A state's shares are as our DFT code divides it among the atoms, and another division would give other shares.", "caution": "Some of these results are doubtful; see the notes after them.", "zero_of_the_shifts": "The blank only adds HfO₂ to HfO₂, which should shift nothing, yet its vacuum step lies 0.26 ± 0.05 V from that of the stack with no layer, for an unknown cause. So the zero of these shifts is unsure by about that much, and those from the blank were mostly more negative than the measured ones.", "threshold_shift_of_all_cells_V": {"mean": -0.302, "standard_error": 0.072, "cells": 127, "mean_from_the_stack_with_no_layer": -0.039}, "r2SCAN": {"vacuum_step_hafnia_less_silica_eV": -0.823, "slab_gap_eV": 4.054, "highest_filled_state_shares": {"O": 0.94, "Si": 0.0, "Hf": 0.03, "Dy": 0.03, "Ta": 0.0}, "lowest_empty_state_shares": {"O": 0.41, "Si": 0.0, "Hf": 0.13, "Dy": 0.04, "Ta": 0.41}, "threshold_shift_V": -1.176, "largest_force_left_eV_per_angstrom": 0.106, "dopants": {"Dy": {"effective_coordination_number": 4.88, "oxygen_bond_angstrom": 2.254, "share_of_its_oxygens_on_Si": 0.37, "share_of_its_oxygens_on_Hf": 0.63}, "Ta": {"effective_coordination_number": 4.77, "oxygen_bond_angstrom": 1.898, "share_of_its_oxygens_on_Si": 0.0, "share_of_its_oxygens_on_Hf": 0.8}}, "Si_O_Si_bridges": 44, "oxygens_on_one_Si": 8, "O_O_bonds": 0}, "HSE06_on_that_structure": {"vacuum_step_hafnia_less_silica_eV": -0.905, "slab_gap_eV": 5.132}, "structure_from_the_learned_potentials": {"cell_angstrom": [10.5, 10.5, 29.0], "elements": "O O O O Si O O Si O O O Si O O Si O O Si O O O O O O O O O O Si O Si O Si O O Si O Si O O O O Si O Si O O Si O O Si Si Si O O Si O O O O O Si Si O Si Si O Si Si Si O O O O O O O O O O O Hf Hf O Hf Hf O O O O O O O O O O O O O Hf O Hf O Hf O O O Hf O O O O Hf O O O O O Hf O Hf O Hf Hf Hf Hf Hf Hf Hf Hf O O O Hf Hf O O Hf O O O Hf O Hf O Dy O Dy O O Ta O O O O O O O Dy O O Dy Dy O Dy Ta", "tags": "1011110101001111001100110100100110001000100101010101011100000001010010011121111122212121112221212222221212111222111122121121111121221222222211121111111111111111111111", "positions_angstrom": [[1.491, 1.947, 9.807], [8.316, 8.392, 5.319], [5.507, 3.45, 11.143], [9.651, 9.699, 11.741], [1.662, 1.894, 11.434], [9.013, 4.363, 12.758], [6.318, 6.711, 5.14], [4.707, 2.58, 12.298], [1.421, 1.264, 5.394], [6.384, 0.575, 10.137], [6.534, 1.057, 5.819], [5.37, 5.598, 5.832], [3.712, 10.048, 10.041], [4.31, 5.084, 9.473], [8.466, 8.894, 12.451], [0.337, 2.668, 12.05], [9.181, 1.003, 5.46], [1.27, 0.757, 8.691], [7.007, 9.619, 12.278], [8.011, 1.56, 12.119], [0.269, 9.429, 5.595], [5.67, 9.144, 5.627], [8.216, 7.327, 11.942], [3.243, 7.344, 9.232], [2.613, 5.385, 7.435], [6.504, 6.031, 10.552], [7.86, 4.992, 7.996], [8.038, 2.604, 7.177], [5.216, 5.026, 10.832], [3.978, 0.631, 5.595], [2.709, 4.539, 6.051], [9.064, 6.31, 9.733], [3.968, 8.419, 10.289], [3.137, 3.019, 6.348], [5.168, 0.045, 7.892], [8.206, 8.943, 8.219], [0.849, 9.962, 9.604], [0.126, 0.5, 5.978], [1.202, 4.577, 5.459], [2.591, 0.856, 7.764], [3.087, 2.519, 11.96], [9.595, 8.329, 7.641], [6.825, 8.054, 5.902], [5.498, 8.568, 9.713], [2.78, 1.459, 6.263], [1.49, 0.37, 11.965], [8.992, 4.563, 5.657], [7.798, 7.026, 10.383], [10.44, 6.802, 5.666], [5.082, 3.216, 13.765], [10.389, 5.257, 6.139], [0.715, 9.63, 11.213], [3.793, 6.082, 8.276], [3.821, 6.936, 15.301], [9.388, 3.797, 9.993], [6.768, 0.681, 11.738], [3.939, 5.173, 5.163], [8.042, 10.459, 7.654], [7.034, 8.044, 7.53], [0.086, 0.824, 7.59], [4.993, 6.322, 7.233], [9.786, 8.22, 6.025], [7.77, 4.099, 6.647], [7.996, 8.56, 9.776], [9.235, 4.966, 8.866], [5.261, 10.178, 9.429], [6.305, 4.276, 5.988], [5.329, 0.082, 6.269], [10.031, 4.042, 11.51], [7.97, 1.132, 6.542], [10.423, 5.112, 7.774], [1.255, 8.195, 11.574], [1.986, 8.868, 16.745], [4.413, 3.562, 20.149], [5.778, 7.156, 23.806], [4.153, 5.518, 18.204], [2.059, 2.046, 17.681], [9.955, 3.632, 20.122], [4.939, 0.156, 20.084], [8.626, 8.495, 13.997], [8.541, 1.905, 22.043], [1.821, 8.902, 23.432], [4.407, 0.153, 22.332], [5.072, 2.263, 17.704], [9.655, 3.655, 22.332], [4.372, 5.156, 14.346], [5.819, 5.4, 21.85], [9.766, 0.3, 15.235], [5.998, 9.465, 15.103], [9.896, 0.103, 20.314], [8.22, 7.151, 23.858], [2.968, 0.153, 23.856], [3.292, 5.403, 22.044], [6.106, 6.211, 14.084], [0.528, 7.155, 23.804], [6.84, 6.771, 19.031], [5.778, 3.652, 23.807], [0.571, 8.901, 21.847], [2.969, 3.652, 23.86], [1.82, 5.402, 23.432], [8.22, 0.152, 23.856], [7.073, 8.902, 23.433], [10.017, 9.211, 18.179], [1.821, 1.901, 23.432], [4.269, 3.94, 15.946], [0.569, 5.403, 21.846], [1.768, 0.116, 19.438], [8.594, 7.413, 18.355], [9.588, 5.565, 18.222], [3.292, 1.904, 22.043], [8.543, 8.902, 22.043], [8.54, 5.404, 22.042], [7.871, 9.785, 15.547], [3.936, 8.007, 11.831], [4.571, 7.188, 20.322], [9.881, 7.255, 20.188], [8.22, 3.654, 23.859], [5.819, 1.895, 21.85], [5.985, 2.559, 15.809], [0.568, 1.894, 21.848], [3.126, 7.371, 17.269], [7.651, 0.357, 17.236], [7.072, 1.901, 23.434], [5.587, 8.758, 19.594], [0.835, 8.913, 19.732], [5.49, 5.426, 19.67], [3.318, 3.652, 17.805], [0.556, 5.467, 19.658], [4.406, 3.654, 22.336], [5.68, 2.048, 19.656], [2.969, 7.152, 23.857], [5.82, 8.901, 21.849], [1.929, 5.065, 16.857], [9.657, 0.154, 22.331], [7.072, 5.403, 23.434], [3.292, 8.903, 22.042], [0.528, 3.655, 23.802], [4.407, 7.155, 22.333], [5.779, 0.154, 23.805], [0.528, 0.153, 23.804], [9.983, 1.612, 18.16], [0.955, 2.011, 19.544], [1.749, 7.152, 19.044], [9.657, 7.154, 22.33], [6.782, 3.931, 19.305], [5.074, 8.202, 13.865], [0.664, 5.14, 11.301], [9.12, 2.04, 13.949], [0.259, 3.141, 15.164], [7.6, 9.13, 19.347], [1.009, 4.802, 15.245], [10.161, 6.008, 15.086], [5.298, 1.078, 12.356], [7.438, 3.698, 16.27], [1.871, 3.923, 19.38], [4.303, 5.423, 12.138], [8.134, 8.012, 16.575], [7.208, 1.35, 14.828], [2.212, 6.348, 11.876], [4.565, 8.477, 17.957], [2.299, 5.14, 13.866], [8.306, 6.167, 13.992], [0.871, 0.201, 16.766], [7.631, 1.591, 19.573], [8.56, 3.549, 18.251], [8.599, 0.19, 18.834]]}, "structure_after_r2SCAN": {"cell_angstrom": [10.5, 10.5, 29.0], "elements": "O O O O Si O O Si O O O Si O O Si O O Si O O O O O O O O O O Si O Si O Si O O Si O Si O O O O Si O Si O O Si O O Si Si Si O O Si O O O O O Si Si O Si Si O Si Si Si O O O O O O O O O O O Hf Hf O Hf Hf O O O O O O O O O O O O O Hf O Hf O Hf O O O Hf O O O O Hf O O O O O Hf O Hf O Hf Hf Hf Hf Hf Hf Hf Hf O O O Hf Hf O O Hf O O O Hf O Hf O Dy O Dy O O Ta O O O O O O O Dy O O Dy Dy O Dy Ta", "tags": "1011110101001111001100110100100110001000100101010101011100000001010010011121111122212121112221212222221212111222111122121121111121221222222211121111111111111111111111", "positions_angstrom": [[1.458, 1.965, 9.789], [8.316, 8.392, 5.319], [5.52, 3.541, 11.119], [9.599, 9.865, 11.586], [1.657, 1.956, 11.412], [9.167, 4.612, 12.638], [6.318, 6.711, 5.14], [4.689, 2.717, 12.275], [1.421, 1.264, 5.394], [6.363, 0.729, 10.11], [6.534, 1.057, 5.819], [5.37, 5.598, 5.832], [3.709, 10.142, 9.999], [4.33, 5.083, 9.43], [8.482, 9.025, 12.361], [0.362, 2.77, 12.033], [9.181, 1.003, 5.46], [1.27, 0.757, 8.691], [7.021, 9.778, 12.195], [8.031, 1.761, 12.044], [0.269, 9.429, 5.595], [5.67, 9.144, 5.627], [8.224, 7.436, 11.923], [3.271, 7.386, 9.194], [2.613, 5.385, 7.435], [6.528, 6.086, 10.507], [7.86, 4.992, 7.996], [8.038, 2.604, 7.177], [5.234, 5.105, 10.777], [3.978, 0.631, 5.595], [2.709, 4.539, 6.051], [9.086, 6.313, 9.742], [3.96, 8.509, 10.22], [3.137, 3.019, 6.348], [5.168, 0.045, 7.892], [8.206, 8.943, 8.219], [0.914, 9.949, 9.596], [0.126, 0.5, 5.978], [1.202, 4.577, 5.459], [2.591, 0.856, 7.764], [3.083, 2.587, 11.925], [9.595, 8.329, 7.641], [6.825, 8.054, 5.902], [5.518, 8.67, 9.746], [2.78, 1.459, 6.263], [1.492, 0.434, 11.955], [8.992, 4.563, 5.657], [7.834, 7.058, 10.383], [10.44, 6.802, 5.666], [4.998, 3.476, 13.692], [10.389, 5.257, 6.139], [0.685, 9.709, 11.21], [3.793, 6.082, 8.276], [3.884, 7.432, 15.042], [9.384, 3.794, 9.973], [6.793, 0.868, 11.697], [3.939, 5.173, 5.163], [8.042, 10.459, 7.654], [7.034, 8.044, 7.53], [0.086, 0.824, 7.59], [4.993, 6.322, 7.233], [9.786, 8.22, 6.025], [7.77, 4.099, 6.647], [8.004, 8.583, 9.767], [9.235, 4.966, 8.866], [5.269, 10.277, 9.439], [6.305, 4.276, 5.988], [5.329, 0.082, 6.269], [10.144, 4.147, 11.403], [7.97, 1.132, 6.542], [10.423, 5.112, 7.774], [1.097, 8.261, 11.667], [2.276, 9.657, 16.519], [4.761, 4.226, 19.738], [6.118, 7.851, 23.424], [4.356, 6.208, 17.885], [2.341, 2.684, 17.439], [10.226, 4.299, 19.703], [5.311, 0.846, 19.729], [8.678, 8.703, 13.908], [8.88, 2.599, 21.662], [2.16, 9.596, 23.05], [4.747, 0.848, 21.951], [5.356, 2.807, 17.412], [9.994, 4.349, 21.951], [4.41, 5.609, 14.194], [6.158, 6.094, 21.468], [9.786, 0.736, 14.945], [6.077, 9.81, 14.921], [10.237, 0.846, 19.929], [8.56, 7.845, 23.476], [3.308, 0.847, 23.475], [3.631, 6.098, 21.663], [6.149, 6.572, 13.889], [0.867, 7.849, 23.422], [7.131, 7.498, 18.816], [6.118, 4.347, 23.426], [0.91, 9.595, 21.465], [3.308, 4.347, 23.478], [2.16, 6.097, 23.05], [8.559, 0.846, 23.474], [7.412, 9.596, 23.052], [10.308, 9.911, 17.813], [2.16, 2.595, 23.05], [4.437, 4.521, 15.814], [0.908, 6.098, 21.464], [2.154, 0.785, 19.258], [8.9, 8.06, 18.163], [9.832, 6.222, 17.93], [3.631, 2.598, 21.662], [8.882, 9.596, 21.661], [8.88, 6.098, 21.66], [7.94, 10.177, 15.322], [3.828, 8.147, 11.757], [4.852, 7.897, 19.942], [10.273, 7.92, 19.832], [8.559, 4.349, 23.478], [6.158, 2.589, 21.468], [6.121, 3.114, 15.522], [0.908, 2.588, 21.466], [3.415, 8.139, 17.0], [7.77, 0.827, 16.982], [7.411, 2.595, 23.052], [5.944, 9.437, 19.251], [1.174, 9.611, 19.341], [5.759, 6.13, 19.292], [3.602, 4.24, 17.728], [0.917, 6.089, 19.239], [4.745, 4.348, 21.954], [6.07, 2.697, 19.303], [3.308, 7.847, 23.476], [6.159, 9.595, 21.468], [1.922, 5.466, 16.889], [9.997, 0.848, 21.949], [7.411, 6.097, 23.052], [3.631, 9.597, 21.661], [0.868, 4.349, 23.42], [4.746, 7.849, 21.951], [6.118, 0.848, 23.424], [0.867, 0.847, 23.422], [10.264, 2.226, 17.739], [1.218, 2.593, 19.249], [2.077, 7.832, 18.674], [9.996, 7.848, 21.949], [7.04, 4.668, 18.707], [5.209, 8.588, 13.603], [0.843, 5.119, 11.024], [9.066, 2.509, 13.865], [0.474, 3.335, 15.133], [7.978, 9.814, 19.141], [1.124, 5.057, 15.246], [10.213, 6.16, 15.062], [5.328, 1.23, 12.367], [7.74, 4.273, 15.528], [2.203, 4.479, 19.302], [4.308, 5.586, 12.023], [8.285, 8.532, 16.419], [7.17, 1.738, 14.654], [2.187, 6.481, 11.801], [4.916, 9.18, 17.608], [2.324, 5.473, 13.819], [8.326, 6.266, 14.001], [1.048, 0.957, 16.288], [8.019, 2.363, 19.14], [8.895, 4.204, 17.864], [8.91, 0.843, 18.443]]}, "notes_on_the_results": {"known_limit": "Where our DFT code holds a lanthanide's 4f shell in the core, it uses pslibrary's PAW files with an added f projector. That projector was set by agreement with VASP, so a repeat in VASP isn't wholly independent. "}, "run_times": ["melt and quench of 2 cells with the learned potential PET-MAD, 64 runs (166 atoms): 2,088 to 6,981 s each on 4 vCPUs (AMD EPYC, Intel Xeon).", "r²SCAN relaxation in our DFT code, 127 runs (166 atoms): 126 to 1,321 s each on 16 vCPUs (AMD EPYC, Intel Xeon).", "HSE06 single point in our DFT code, 4 runs (166 atoms): 553 to 970 s each on 16 vCPUs (AMD EPYC, Intel Xeon)."]}